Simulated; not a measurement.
{"formula": "Ag3VS4", "space_group": "Pmn2_1", "property": "Seebeck coefficient against doping and temperature", "of": {"carriers": "electrons"}, "method": {"name": "Boltzmann equation at a constant relaxation time, on r²SCAN's bands with spin–orbit coupling", "program": "The DFT code and BoltzTraP2 26.3.1", "known_error": "In our tests on 18 doped crystals with gaps under 1 eV in r²SCAN, it missed 76 measured coefficients by 24 μV/K in the median, and nine in ten by under 100."}, "notes": ["BoltzTraP2 interpolated the bands from 134 k-points that symmetry leaves distinct, and misses further points near the edges by about 2 meV.", "Each mass is that of one parabolic band with as many electrons and the same conductivity or Seebeck coefficient. Those are of the electrons alone, and count the undoped crystal's own among them.", "The values without an axis are for grains of all orientations side by side.", "While one sign of carrier conducts, the coefficient depends on how the relaxation time changes with energy, and not on its length. The second set of values has scattering in proportion to the density of states, which in doped crystals missed measurements by more, nearly always falling short, and sometimes had the wrong sign.", "Doping only moves the Fermi level in the static crystal's bands, which is crude at 10²¹ per cm³. Phonon drag and polarons are left out, and whether the crystal can be so doped or so heated isn't calculated.", "The remaining notes are on the crystal's structure and ground state.", "r²SCAN puts Cu's and Ag's filled d levels too high, so such a compound's gap is typically 0.6 to 1.1 eV too narrow, and can close."], "caution": "Some of these results are doubtful; see the notes after them.", "values": {"net_doping_per_cm3": [1e+18, 1e+19, 1e+20, 1e+21], "seebeck_coefficient_microvolt_per_K": {"300 K": [-708, -510, -312, -122], "600 K": [-694, -565, -367, -168], "900 K": [172, -318, -391, -196]}, "seebeck_coefficient_with_scattering_by_density_of_states_microvolt_per_K": {"300 K": [-666, -468, -273, -99], "600 K": [-254, -536, -346, -152], "900 K": [423, 201, -352, -182]}, "seebeck_coefficient_by_axis_microvolt_per_K": {"a": {"300 K": [-699, -501, -304, -112], "600 K": [-564, -553, -357, -158], "900 K": [400, -25, -386, -202]}, "b": {"300 K": [-675, -476, -278, -78], "600 K": [-615, -526, -328, -128], "900 K": [295, -171, -361, -171]}, "c": {"300 K": [-727, -529, -331, -139], "600 K": [-750, -580, -381, -181], "900 K": [-77, -460, -400, -201]}}, "conductivity_over_relaxation_time_1e18_per_ohm_m_s": {"300 K": [0.012, 0.12, 1.2, 10], "600 K": [0.0093, 0.088, 0.87, 7.8], "900 K": [0.083, 0.096, 0.68, 6.1]}, "conductivity_over_relaxation_time_by_axis_1e18_per_ohm_m_s": {"a": {"300 K": [0.0053, 0.053, 0.52, 4.4], "600 K": [0.0041, 0.036, 0.35, 3.1], "900 K": [0.079, 0.054, 0.27, 2.4]}, "b": {"300 K": [0.01, 0.1, 0.98, 6.9], "600 K": [0.006, 0.055, 0.54, 4.2], "900 K": [0.067, 0.059, 0.36, 3.0]}, "c": {"300 K": [0.02, 0.2, 2.0, 20], "600 K": [0.018, 0.17, 1.7, 16], "900 K": [0.11, 0.17, 1.4, 13]}}, "undoped_seebeck_coefficient_microvolt_per_K": {"600 K": 333, "900 K": 234}, "undoped_seebeck_coefficient_with_scattering_by_density_of_states_microvolt_per_K": {"600 K": 647, "900 K": 428}, "undoped_seebeck_coefficient_by_axis_microvolt_per_K": {"a": {"600 K": 610, "900 K": 426}, "b": {"600 K": 473, "900 K": 336}, "c": {"600 K": -54, "900 K": 4}}, "undoped_conductivity_over_relaxation_time_1e18_per_ohm_m_s": {"600 K": 0.0041, "900 K": 0.088}, "undoped_conductivity_over_relaxation_time_by_axis_1e18_per_ohm_m_s": {"a": {"600 K": 0.0041, "900 K": 0.088}, "b": {"600 K": 0.0039, "900 K": 0.073}, "c": {"600 K": 0.0043, "900 K": 0.1}}, "undoped_carriers_of_each_sign_per_cm3": {"600 K": 1.2e+17, "900 K": 3.5e+18}, "fermi_level_above_the_conduction_band_bottom_eV": {"300 K": [-0.15, -0.09, -0.03, 0.05], "600 K": [-0.36, -0.24, -0.12, 0.01], "900 K": [-0.48, -0.4, -0.23, -0.04]}, "conductivity_mass_in_electron_masses": {"300 K": [2.4, 2.4, 2.4, 2.7], "600 K": [3.2, 3.2, 3.2, 3.6], "900 K": [4.2, 4.2, 4.2, 4.6]}, "seebeck_mass_in_electron_masses": {"300 K": [5.3, 5.3, 5.2, 4.6], "600 K": [4.1, 4.1, 4.0, 3.6], "900 K": [3.4, 3.4, 3.4, 3.1]}, "highest_power_factor_over_relaxation_time_1e10_W_per_m_K2_s": {"300 K": 17, "600 K": 23, "900 K": 24}, "doping_at_that_power_factor_per_cm3": {"300 K": 5e+20, "600 K": 8e+20, "900 K": 1e+21}, "seebeck_coefficient_at_that_power_factor_microvolt_per_K": {"300 K": -177, "600 K": -188, "900 K": -196}, "gap_of_these_bands_eV": 0.81}, "structure": {"cell": {"a": 7.736, "b": 6.824, "c": 6.692}, "sites": [["Ag", "2a", 0, 0.1507, 0], ["Ag", "4b", 0.2487, 0.3221, 0.4933], ["V", "2a", 0, 0.8218, 0.5137], ["S", "2a", 0, 0.1193, 0.626], ["S", "2a", 0, 0.8242, 0.1921], ["S", "4b", 0.2309, 0.6716, 0.6204]], "relaxed_in": "r²SCAN", "starting_structure": "a calculated one from the Alexandria database"}, "ground_state": {"method": "r²SCAN", "program": "dft", "energy_above_hull_meV_per_atom": 0, "magnetic_order": "none"}, "notes_on_the_results": {"notes": ["The undoped crystal's own electrons and holes change the coefficient by 10 μV/K or more up to 10¹⁸ per cm³ at 600 K and up to 10¹⁹ at 900 K, and the second set's often at heavier doping and lower temperature too. Those values, of which some even have their sign reversed, hang on the gap, and on giving electrons and holes the same relaxation time. r²SCAN usually makes a gap too narrow. HSE06 gives these bands a gap of 1.38 eV.", "The bands have a gap of 0.81 eV, against a gap of 0.82 eV without spin–orbit coupling.", "Within 0.3 eV of their bottom, the conduction bands have minima at the zone-boundary point k = (0.5, 0, 0.5) (one valley, shared by 2 bands), at the zone-boundary point k = (0.5, 0.5, 0.5) (one valley, shared by 2 bands), at a point near k = (0, 0.5, 0.4) (2 valleys, 0.23 eV higher) and at the zone-boundary point k = (0, 0.5, 0.5) (one valley, 0.26 eV higher). Here k is in the reciprocal axes of the conventional cell. Valleys with a barrier of under 15 meV between them count as one.", "The undoped values hang on the gap, and the coefficient above all on the assumption that electrons and holes have the same relaxation time. At 300 K the gap is too wide for the sums to give them.", "The highest power factor is sought among the dopings of 10¹⁷ to 10²¹ per cm³ that give the coefficient the carriers' own sign, and leave the Fermi level within 0.5 eV of the gap. At 900 K it is still rising at one of those limits."]}, "run_times": {"this_property": ["r²SCAN+SOC single point with band energies, 3 runs (16 atoms, 54 k-points): from 22 s (bands at 13 k-points) to 1.8 min (bands at 131 k-points) on 16 vCPUs (AMD EPYC), summing to 2.8 min.", "BoltzTraP2, band interpolation and Boltzmann transport (16 atoms, 36 bands, 134 irreducible k-points): 5 s on 4 vCPUs (AMD EPYC).", "BoltzTraP2, band interpolation and search for valleys (16 atoms, 36 bands, 134 irreducible k-points): 2 s on 4 vCPUs (AMD EPYC).", "Together these used 44 vCPU-minutes."]}}